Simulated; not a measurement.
{"formula": "Zn2Al3CrO8", "space_group": "R-3m", "property": "quasiparticle band gap", "method": {"name": "G₀W₀ from r²SCAN, without phonons or spin–orbit coupling, but for the values that name the coupling", "program": "VASP 6.6.1", "known_error": "In our tests on 16 magnetic insulators of 3d metals, G₀W₀ from r²SCAN missed the measured gap, mostly an optical one, by 0.35 eV on average and by 1.1 at worst, and was usually too narrow."}, "notes": ["The d orbitals of Cr are filled as in the ground state, but neither r²SCAN nor G₀W₀ has a U.", "Whether the gap is direct is judged in the zone of the magnetic cell, which is twice as large as the crystal's primitive cell and folds its bands.", "Excitations within a partly filled d shell can absorb light far below this gap.", "VASP gives the quasiparticle levels, in the ground state's magnetic order, and our own scripts extrapolate them in k-points and basis and interpolate them between k-points.", "The remaining notes are on the crystal's structure and ground state.", "r²SCAN+U can choose the wrong magnetic order, or give one to a crystal that really has none."], "values": {"band_gap_eV": 5.09, "gap_type": "indirect, but nearly direct", "least_direct_gap_eV": 5.25, "numerical_error_eV": 0.17, "band_gap_with_spin_orbit_eV": 5.1, "band_gap_in_r²SCAN_eV": 3.39, "quasiparticle_weight_at_valence_top": 0.74, "quasiparticle_weight_at_conduction_bottom": 0.84}, "structure": {"cell": {"a": 5.728, "c": 14.258}, "sites": [["Zn", "6c", 0, 0, 0.3739], ["Al", "9d", 0.5, 0, 0.5], ["Cr", "3a", 0, 0, 0], ["O", "6c", 0, 0, 0.2362], ["O", "18h", 0.1505, 0.8495, 0.0917]], "relaxed_in": "r²SCAN+U (U = 1 eV on Cr)", "starting_structure": "a calculated one, made by putting other elements into a structure from the Materials Project or the Crystallography Open Database and relaxing it with the learned potential PET-OMat"}, "ground_state": {"method": "r²SCAN+U", "program": "our DFT code", "energy_above_hull_meV_per_atom": 2, "band_gap_eV": 3.85, "magnetic_order": "antiferromagnetic"}, "notes_on_the_results": {"notes": ["In r²SCAN+U the conduction-band bottom lies elsewhere.", "By their charge within the atoms' spheres, the states at the top are 72% Cr d and 16% O p, and those at the bottom 22% O s and 12% Zn s. At the bottom, most of the charge lies between the spheres. At the k-points that were calculated, the lowest empty level with 35% or more of its charge in d orbitals lies 0.19 eV above the bottom. It has 70% in them, with most on Cr. In r²SCAN a d level is the lowest. In these runs r²SCAN's own gap is 3.39 eV, and these two states lie 3.47 eV apart in it. The electrons' permittivity ε∞, in the RPA on r²SCAN's orbitals, is 3.5 on the finest mesh, and 3.8 on the one before. The quasiparticles' weights Z are 0.74 at the top and 0.84 at the bottom.", "Convergence: meshes of 2 and 8 k-points, with the screening and the empty bands cut off at 100 eV, put the two edge states 4.87 eV apart. Extrapolating the mesh changes that by +0.01 eV, and extrapolating the basis by +0.22 eV. These steps are numerical, and only their sum is G₀W₀'s gap. The basis's effect was found on a coarse mesh, in the chemical cell with parallel spins, with cutoffs of up to 390 eV, and carried to these states by a fit on their orbitals. The gap's numerical error is about ±0.17 eV, mostly from the basis.", "With spin–orbit coupling and the spins along c, the gap is 5.10 eV and the lowest empty d level lies 0.18 eV above the bottom. The shifts are those of like states in self-consistent r²SCAN+U, at the edges' k-points and others near them in energy. That run has a U of 4 eV, starts from the collinear filling of the d orbitals, and tries no other."]}, "run_times": {"this_property": ["VASP, G₀W₀@r²SCAN quasiparticle energies with ground states in r²SCAN+U and r²SCAN, 2 runs (100 eV screening cutoff, spin-polarised): 2.2 min (14 atoms, 4 k-points, 368 bands) and 12 min (28 atoms, 2 k-points, 720 bands) on 16 vCPUs.", "VASP, G₀W₀@r²SCAN quasiparticle energies with ground states in r²SCAN+U and r²SCAN, 3 runs (spin-polarised): from 11 min (14 atoms, 4 k-points, 1,344 bands, 260 eV screening cutoff) to 38 min (28 atoms, 2×2×2 k-mesh, 736 bands, 100 eV screening cutoff) on 32 vCPUs (AMD EPYC), summing to 80 min.", "VASP, r²SCAN+U band energies with and without spin–orbit coupling, including ground states in r²SCAN+U and r²SCAN (28 atoms, 2 k-points, spin-polarised): 18 min on 16 vCPUs (AMD EPYC).", "Together these used 51 vCPU-hours."]}}